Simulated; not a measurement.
{"formula": "YNi2RuB", "space_group": "P4/mmm", "property": "Mössbauer parameters", "of": {"nucleus": "99Ru"}, "method": {"name": "r²SCAN", "program": "dft", "known_error": "In our tests its isomer shifts missed 11 measured ones by 0.06 mm/s on average, of a range of 1.9."}, "notes": ["The parameters are for atoms at rest. Velocities are for the γ ray of 89.4 keV. The coupling is eQVzz, for the excited level's tabulated quadrupole moment Q of +231 mb (Stone, IAEA, INDC(NDS)-0833, 2021).", "The isomer shift is against Ru metal, from the density at the nucleus by a straight line that is fitted to the measured shifts of 11 sites. Four of those are complex ions, which we calculated in salts of our own choice. We haven't compared this nucleus's calculated couplings with measured ones."], "structure": {"cell": {"a": 3.994, "c": 4.137}, "sites": [["Y", "1a", 0, 0, 0], ["Ni", "2e", 0, 0.5, 0.5], ["Ru", "1c", 0.5, 0.5, 0], ["B", "1d", 0.5, 0.5, 0.5]], "relaxed_in": "r²SCAN", "starting_structure": "a calculated one from the Alexandria database"}, "values": {"sites": {"Ru": {"isomer_shift_mm_per_s": -0.28, "quadrupole_coupling_mm_per_s": -0.64, "Vzz_1e21_V_per_m2": -8.21, "asymmetry": 0, "Vzz_axis": "along c (towards a neighbouring B)"}}}, "ground_state": {"method": "r²SCAN", "program": "dft", "energy_above_hull_meV_per_atom": 28, "magnetic_order": "none"}, "notes_on_the_results": {"notes": ["By Löwdin's projections, Ru's d orbitals hold 7.49 electrons, and dxy + dx²−y² − (dxz + dyz)/2 − dz² is +0.43, with z along the axis of Vzz. These counts move charge from anions to cations, so they compare only between sites with like neighbours, and to about 0.03 electron. A positive imbalance makes Vzz more positive, but uneven p orbitals, which aren't counted, often outweigh it."]}, "run_times": {"this_property": ["r²SCAN single point with electric field gradients, 2 runs (5 atoms): 19 s (2,662 k-points) and 33 s (5,850 k-points) on 4 vCPUs (AMD EPYC).", "r²SCAN single point (5 atoms, 1,296 k-points): 15 s on 4 vCPUs (AMD EPYC).", "Together these used 4.5 vCPU-minutes."]}}